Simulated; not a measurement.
{"formula": "KCdFeCl5", "space_group": "C2/c", "property": "magnetic ground state among collinear orders", "method": {"name": "r²SCAN+U+rVV10 (U = 2.5 eV on Fe)", "program": "dft", "known_error": "On oxides and halides with a U in our tests, it told rightly whether a magnet has a net moment or is an antiferromagnet in 158 of 184, missed measured ordered moments by 0.3 μB on average, and gave an order to 10 of 11 that really have none. Its competing phases and elements may have used any of our builds. Put on one zero, their energies agreed within 0.13 meV per atom in nine of ten, but about one magnetic run in fifty ended in another state."}, "notes": ["The moments are spins alone, and a site's is that within a sphere whose radius is about 0.4 of its atom's shortest bond.", "A label such as Cl2 counts that element's sites, in the structure's order.", "In our tests on five chlorides and bromides, the gap in r²SCAN with a U was up to 1.5 eV too narrow."], "caution": "Some of these results are doubtful; see the notes after them.", "structure": {"cell": {"a": 8.541, "b": 11.654, "c": 9.234, "beta": 111.34}, "sites": [["K", "4e", 0, 0.3495, 0.25], ["Cd", "4a", 0, 0, 0], ["Fe", "4e", 0, 0.6828, 0.25], ["Cl", "4e", 0, 0.0856, 0.25], ["Cl", "8f", 0.1218, 0.2046, 0.6134], ["Cl", "8f", 0.1788, 0.4316, 0.9486]], "relaxed_in": "r²SCAN+U+rVV10 (U = 2.5 eV on Fe)", "starting_structure": "a calculated one from the Alexandria database"}, "values": {"magnetic_order": "antiferromagnetic", "kind_of_order_is_decided_in_this_method": true, "net_moment_μB_per_formula_unit": 0.0, "site_moments_μB": {"Fe": [3.51, -3.51], "Cl2": [0.04, -0.04], "Cl3": [0.04, -0.04]}, "list_of_orders": [{"order": "the ground state's order (spins opposed in all of the Fe–Fe pairs at 5.26 Å and none at 6.28 Å)", "energy_meV_per_magnetic_atom": -0.7}, {"order": "spins opposed in none of the Fe–Fe pairs at 5.26 Å and all at 6.28 Å", "energy_meV_per_magnetic_atom": -0.7}, {"order": "spins opposed in half of the Fe–Fe pairs at 5.26 Å and half at 6.28 Å", "energy_meV_per_magnetic_atom": -0.7}, {"order": "spins opposed in none of the Fe–Fe pairs at 5.26 Å and half at 6.28 Å", "energy_meV_per_magnetic_atom": -0.4}, {"order": "parallel spins", "energy_meV_per_magnetic_atom": 0}]}, "ground_state": {"method": "r²SCAN+U+rVV10", "program": "dft", "energy_above_hull_meV_per_atom": 51}, "notes_on_the_results": {"notes": ["By their coarse meshes of k-points, the list's energies can be several meV off.", "The lowest orders that were compared lie within 1 meV per magnetic atom of each other, so in this method the crystal would order only below about 10 K, if at all, unless other pairs of spins couple more strongly.", "Spins are opposed in all of the Fe–Fe pairs at 5.26 Å and in none at 6.28 Å. The spins form alternating (100) layers, 4.0 Å apart.", "This is the lowest state found from 11 collinear starts. The list's distances and energies, per Fe, are from rougher runs with fewer k-points, on the structure relaxed from parallel spins. With the full k-points, and relaxed only where that promised a gain, this state lies 0.7 meV per Fe below parallel spins. Relaxing this order promised next to no gain, so its structure is the one to which the parallel start relaxed. The list leaves out further states, from −0.4 up.", "The electrons with a U may settle in several states, and this is the lowest that a search found in this cell."]}}